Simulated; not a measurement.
{"formula": "Sr2CuO2Br", "space_group": "R-3m", "property": "refractive index and optical absorption", "method": {"name": "r²SCAN by independent particles, moved to HSE06's gap, without excitons, local fields, phonons or spin–orbit coupling", "program": "dft", "known_error": "In our tests on 54 crystals with direct gaps over 1.2 eV, it missed the refractive index measured below the gap by 3% on average, while Abbe numbers were about a quarter too high, and absorption near the edge was often only half the measured."}, "notes": ["Coordinates of k are in the reciprocal axes of the conventional cell.", "The remaining notes are on the crystal's structure and ground state.", "r²SCAN puts Cu's and Ag's filled d levels too high, so such a compound's gap is typically 0.8 to 1.5 eV too narrow, and can close."], "values": {"refractive_index_at_long_wavelengths": 1.84, "electronic_permittivity": 3.37, "refractive_index_at_589_nm": 1.88, "refractive_index_at_589_nm_by_polarisation": {"across c": 1.91, "along c": 1.84}, "birefringence_at_long_wavelengths": 0.053, "birefringence_at_589_nm": 0.068, "abbe_number": 24, "onset_of_direct_absorption_at_1_per_μm_eV": 4.34, "onset_above_band_gap_eV": 0.15, "onset_of_direct_absorption_at_10_per_μm_eV": 4.72, "direct_absorption_at_589_nm_per_μm": 0, "efficiency_of_an_ideal_solar_cell_0.5_μm_thick_by_direct_absorption_percent": 0.0}, "structure": {"cell": {"a": 4.043, "c": 28.322}, "sites": [["Sr", "6c", 0, 0, 0.2475], ["Cu", "3a", 0, 0, 0], ["O", "6c", 0, 0, 0.0633], ["Br", "3b", 0, 0, 0.5]], "relaxed_in": "r²SCAN", "starting_structure": "a measured one from the Crystallography Open Database"}, "ground_state": {"method": "r²SCAN", "program": "dft", "energy_above_hull_meV_per_atom": 0, "magnetic_order": "none"}, "notes_on_the_results": {"notes": ["Every transition is moved up by 1.36 eV, which makes the least direct gap 4.23 eV, as in HSE06. The band gap in HSE06 is 4.19 eV, and without phonons nothing is absorbed between the two.", "The transition across r²SCAN's least direct gap, at the zone-boundary point k = (0.5, 0, 0.5), is weak: its Kane energy 2|p|²/m is 0.03 eV, as a mean over polarisations (0.05 across c and 0.00 along c). The first transition at that point whose mean Kane energy is 1 eV or more lies 0.51 eV higher.", "The polarisations' onsets lie close together: their spread, from where one reaches 1 per μm to where all do, is 0.06 eV.", "Up to 11 eV, the mean ε₂, smoothed, has peaks of 4.1 at 5.1 eV, 3.0 at 7.2 eV, 4.8 at 9.1 eV and 4.9 at 9.9 eV.", "The onsets share the error of HSE06's gap. In our tests on crystals other than halides to which it gave 4 to 6 eV, HSE06 missed 14 measured band gaps by 0.4 eV on average, nearly always too narrow, and 28 edges of absorption by as much, either way."]}, "run_times": {"this_property": ["HSE06 single point with band energies (6 atoms, 100 k-points, bands at 2 k-points): 14 s on 16 vCPUs (AMD EPYC).", "r²SCAN single point with independent-particle optics, 2 runs (6 atoms, 121 k-points): 9 s (1 k-point for the optics, 23 empty bands) and 58 s (36 empty bands) on 4 vCPUs (AMD EPYC).", "Together these used 8.2 vCPU-minutes."]}}